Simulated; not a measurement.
{"formula": "Au3SnP7", "space_group": "P2_1/m", "property": "point defect", "of": {"defect": "Se on P's site", "site": ["P", "4f", 0.2812, 0.0917, 0.195]}, "method": {"name": "r²SCAN supercell at one k-point, searched from several starting structures in PBEsol, corrected for its size, and set against HSE06's band edges", "program": "VASP 6.6.1, with our DFT code for the band edges and the permittivity, and pydefect 0.10.1 for the correction"}, "notes": ["Only the nearest neighbours are listed, so longer bonds may be left out."], "caution": "The crystal's structure or ground state is in some doubt; see the notes after the results.", "structure": {"cell": {"a": 6.331, "b": 11.06, "c": 6.449, "beta": 108.72}, "sites": [["Au", "2e", 0.0715, 0.25, 0.3157], ["Au", "4f", 0.3146, 0.6, 0.6881], ["Sn", "2e", 0.69, 0.25, 0.9585], ["P", "2e", 0.2635, 0.25, 0.7146], ["P", "4f", 0.1653, 0.0788, 0.8337], ["P", "4f", 0.2004, 0.5882, 0.2908], ["P", "4f", 0.2812, 0.0917, 0.195]], "relaxed_in": "r²SCAN", "starting_structure": "a calculated one from the Materials Project"}, "values": {"host_band_gap_eV": 0.47, "stable_charges": [1, 0], "transition_levels": [{"charges": "+1/0", "above_valence_band_eV": 0.46, "below_conduction_band_eV": 0.01, "kind": "shallow donor"}], "formation_energy_with_fermi_level_at_valence_band_top_eV": {"+1": 1.26, "0": 1.72, "-1": 2.76}, "formation_energy_with_fermi_level_in_mid_gap_eV": 1.5, "growth_for_these_energies": {"favours_the_defect": "most", "chemical_potentials_from_elements_at_0_K_eV": {"Se": -0.63, "P": -0.01}, "in_equilibrium_with": ["solid Au₂P₃ from the Materials Project", "solid AuP₁₀ (structure by analogy)", "solid SnSe from the Materials Project"]}}, "ground_state": {"method": "r²SCAN", "program": "our DFT code", "energy_above_hull_meV_per_atom": 0, "magnetic_order": "none"}, "notes_on_the_results": {"notes": ["Charges from +1 to −1 were calculated, in a supercell of 66 atoms whose images lie 10.4 Å apart. There, at one mean-value k-point, away from Γ, VASP relaxed 14 defect structures with PBEsol, and then, with r²SCAN, the best at each charge that the defect held. A relaxation stops, often at its first step in the second functional, once it is predicted to gain under 4 meV more in the first or 8 meV in the second, and that gain is counted. One that runs out of steps may have up to 50 meV left. The size correction (after Kumagai and Oba) uses a static permittivity of 16.7 to 19.2 by axis, from our DFT code's perturbation theory with r²SCAN. That functional gives this crystal a direct gap of only 0.41 eV, so the permittivity is a rough one, from a coarse k-mesh that avoids the points of high symmetry. Of three sites it is on the one that is lowest at a charge of +1, by 0.04 and 0.30 eV in PBEsol. Its other charges were started only there, and on another site its levels may differ. Of the four sites that P has, only three were calculated.", "Aligned by the mean electrostatic potential, HSE06's valence-band top lies 0.25 eV below r²SCAN's, and its conduction-band bottom 0.09 eV above r²SCAN's, whose gap is 0.13 eV with the supercell's settings. These values leave out spin–orbit coupling, which widens the ground state's gap by 0.02 eV. Unless it is said below, a deep level stays put while those edges move, so its depth changes by that edge's shift.", "The level (+1/0) is shallow: no deeper state of its electron was found by a search that began in PBEsol, and a hydrogen-like model with a calculated band mass of 0.27 free-electron masses binds it by roughly 0.012 eV. No negative state was found to be stable in the gap (though the crossing (+1/−1) lies only 0.28 eV inside the conduction band).", "At a charge of +1, it has 2 P at 2.29 to 2.34 Å and 2 Au at 2.69 Å, where P had 2 P at 2.20 Å and 2 Au at 2.43 to 2.47 Å.", "At a charge of −1 it or the atoms near it can rearrange, but the best such structure that was found misses being stable by 0.57 eV where it comes nearest: it has 1 P at 2.23 Å and 2 Au at 2.60 to 2.63 Å, where P had 2 P at 2.20 Å and 2 Au at 2.43 to 2.47 Å (of which 1 P is now 3.11 Å away), and lies 1.0 Å off the site.", "The remaining notes are on the crystal's structure and ground state.", "In r²SCAN, a gap as narrow as this crystal's is often half the real one, or less."], "on_the_method": {"known_error": "Twenty donors' levels were 0.15 eV from measured ones on average, but the seven deeper than 0.1 eV were 0.4 off and the worst 1.4; formation energies were 0.5 eV off for Schottky and Frenkel pairs, nearly all in halides, and a like calculation of neutral oxygen vacancies was 0.8 eV off."}}, "run_times": {"this_property": ["Our DFT code, r²SCAN single point (22 atoms, 24 k-points): 18 s on 4 vCPUs (AMD EPYC).", "Our DFT code, HSE06 single point with band energies, 3 runs (22 atoms, 40 k-points): from 3.0 min (bands at 4 k-points) to 4.3 min (bands at 10 k-points) on 32 vCPUs (AMD EPYC), summing to 12 min.", "Our DFT code, r²SCAN single point with band energies (22 atoms, 48 k-points, bands at 4 k-points): 10 s on 16 vCPUs (AMD EPYC).", "Our DFT code, r²SCAN DFPT permittivity and Born charges with their ground state (22 atoms, 18 k-points): 3.5 min on 16 vCPUs (AMD EPYC).", "Our DFT code, r²SCAN DFPT Γ-point phonons with their ground state (22 atoms, 18 k-points): 26 min on 16 vCPUs (AMD EPYC).", "pydefect, finite-size charge corrections, 13 runs: 2 s each on 4 vCPUs (AMD EPYC), summing to 26 s.", "Its runs, timed or not, include those on the perfect crystal, and any on an element, but not those behind its hull of competing phases."]}}